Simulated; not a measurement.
{"formula": "Pb2ZrTiO6", "space_group": "R3m", "property": "point defect", "of": {"defect": "Sn on Ti's site"}, "method": {"name": "DD-RSH-CAM supercell at one k-point, with the atoms relaxed from where r²SCAN left them after a search in PBEsol, and corrected for its size, with r²SCAN's changes of energy in a larger supercell of 130 atoms", "program": "VASP 6.6.1, with our DFT code for the band gap and the permittivities, and pydefect 0.10.1 for the correction", "known_error": "This sort of defect wasn't checked systematically, but donors' levels deeper than 0.1 eV were 0.4 eV from measured ones on average, and anion vacancies' 0.2 eV; those tests had no larger supercell and no relaxation in the hybrid. This method failed a later check on impurities of many sorts, though it would have passed without the cases in Ge. It missed 6 of 24 measured levels, and we allowed at most a fifth. With each missed one put at a band edge, it was off by 19% of the gap on average, and a guess of mid-gap by 28%. That leaves out 82 more, which it hadn't settled or hadn't been run for. Of the 17 in hosts other than Ge it missed 3, and was off by 14%, against that guess's 25%."}, "notes": ["Charges from +2 to −2 were calculated, in a supercell of 60 atoms whose images lie 10.0 Å apart. There, at one mean-value k-point, away from Γ, VASP relaxed 24 defect structures with PBEsol, and then, with r²SCAN, the best at each charge that the defect held. A relaxation stops, often at its first step in the second functional, once it is predicted to gain under 4 meV more in the first or 8 meV in the second, and that gain is counted. One that runs out of steps may have up to 50 meV left. The size correction (after Kumagai and Oba) uses a static permittivity of 30 to 171 by axis.", "An electron that might trap itself beside it wasn't sought. Only the nearest neighbours are listed, so longer bonds may be left out.", "The remaining notes are on the crystal's structure and ground state.", "In a wide-gap oxide of Ti, V, Nb, Ta, Mo or W, the gap in r²SCAN is typically 0 to 15% below the measured edge of absorption, by our tests."], "caution": "The crystal's structure or ground state is in some doubt; see the notes after the results.", "structure": {"cell": {"a": 5.735, "c": 14.245}, "sites": [["Pb", "3a", 0, 0, 0], ["Pb", "3a", 0, 0, 0.4975], ["Zr", "3a", 0, 0, 0.7296], ["Ti", "3a", 0, 0, 0.2297], ["O", "9b", 0.1667, 0.8333, 0.2936], ["O", "9b", 0.1768, 0.8232, 0.7987]], "relaxed_in": "r²SCAN", "starting_structure": "a calculated one from the Materials Project"}, "values": {"host_band_gap_eV": 4.36, "stable_charges": [1, 0], "transition_levels": [{"charges": "+1/0", "above_valence_band_eV": 0.21, "below_conduction_band_eV": 4.15}], "capture_of_a_carrier": {"charge_before": 1, "captures": "electron", "zero_phonon_line_eV": 4.15, "relaxation_energy_eV": 0.91, "mean_phonon_energy_meV": 46, "huang_rhys_factor": 19.9, "classical_barrier_to_nonradiative_capture_eV": 2.87, "emission_peak_if_radiative_eV": 3.24, "emission_width_at_300_K_eV": 0.57}}, "ground_state": {"method": "r²SCAN", "program": "our DFT code", "energy_above_hull_meV_per_atom": 31, "magnetic_order": "none"}, "notes_on_the_results": {"notes": ["VASP then relaxed the perfect cell and three of the defect's structures in DD-RSH-CAM, on the same lattice. The perfect cell's atoms moved by up to 0.05 Å, which gained 0.11 eV, and the defect's structures were given the same moves beforehand. The valence-band top is the perfect cell's highest level, moved by r²SCAN's step from its k-point to the true top. The gap of 4.36 eV is DD-RSH-CAM's by our DFT code on r²SCAN's structure, less the 0.01 eV by which relaxing narrowed it at the cell's k-point. These values leave out spin–orbit coupling, which narrows the ground state's gap by 0.04 eV. DD-RSH-CAM's share of exact exchange falls from 100% at short range to 16% at long range, which is the inverse of the crystal's electronic permittivity, and is half way between at 0.3 Å. Where a band edge is made of d levels whose shell isn't full, DD-RSH-CAM's gap can be far too wide: by 1 to 3 eV in the monoxides from MnO to NiO (Liu et al., 2020, J. Phys.: Condens. Matter 32, 015502). In our tests it is 0.7 eV too wide in TiO₂, whose shell is empty, and in LiCoO₂, whose cobalt has no moment, it is 6.5 eV where HSE06 gives 4.2.", "With r²SCAN, VASP also relaxed the states that are stable or nearly so in a larger supercell, of 130 atoms whose images lie 12.8 Å apart, and corrected them likewise. That changed their energies by −0.01 eV at +1 and −0.02 eV at 0. DD-RSH-CAM wasn't run in that cell, and its energies at those charges are given the same changes.", "As the Fermi level rises through the gap, the defect's charge goes from +1 to 0. (+1/0) lies 0.21 eV above the valence-band top and 4.15 eV below the conduction-band bottom. No negative state was found to be stable in the gap.", "Counting from the valence-band top, the study from r²SCAN's energies, in HSE06's gap of 3.9 eV, has (+1/0) at 0.20 eV. That puts (+1/0) 3.68 eV below HSE06's conduction-band bottom. That study's energy at a charge of +1 isn't plain r²SCAN's, whose self-interaction tends to spread a carrier. The trapped hole's energy is taken from its orbital, as calculated in the same structure without that carrier.", "At a charge of 0, it has 6 O at 2.02 to 2.09 Å, where Ti had 6 O at 1.87 to 2.11 Å. At a charge of +1, with one unpaired electron and 75% of the atoms' spin on three O and one Pb, it has 6 O at 2.02 to 2.09 Å, where Ti had 6 O at 1.87 to 2.11 Å.", "At a charge of +2 it can rearrange, but the best such structure that was found misses being stable by 0.25 eV where it comes nearest: it has 6 O at 1.95 to 2.15 Å, where Ti had 6 O at 1.87 to 2.11 Å, and lies 0.4 Å off the site, and one O atom has moved 1.4 Å off its site, and two O have formed a bond of 1.48 Å.", "The defect's own relaxation in DD-RSH-CAM gained 0.18 eV at +2, 0.21 eV at +1 and 0.18 eV at 0.", "At a charge of +1 the defect can capture an electron from the conduction-band bottom, which frees 4.15 eV. The atoms then move, by 5.6 amu^½ Å in mass-weighted distance, and give 0.91 eV to phonons, so the emission peaks at 3.24 eV. Of that relaxation, 0.17 eV is the correction for the cell's size, mostly for the ions' polarisation beyond it. The motion and its forces are only those within the cell. By the forces that set off that motion, the phonons' mean energy is 46 meV, and so the Huang–Rhys factor is 20. That makes the band 0.48 eV wide at half its height in the cold, and 0.57 eV at 300 K. The two states' parabolas cross 2.9 eV up, which is the classical barrier to capture without light. Any error in DD-RSH-CAM's gap passes into these energies. Stiff modes rule the phonons' mean energy, so the Huang–Rhys factor is a lower bound. This hybrid's light wasn't checked against measurement.", "The functionals r²SCAN, HSE06 and DD-RSH-CAM disagree on whether this defect can turn positive (a donor level): in r²SCAN and DD-RSH-CAM it is stable at a charge of +1 and 0; in HSE06 at 0. A level counts here however deep it is, and needn't dope the crystal. The one level that can be compared is (+1/0): r²SCAN and DD-RSH-CAM put it 5% and 5% of the way up their gaps, and differ by under 1% of the gap. These results aren't independent: each hybrid starts from r²SCAN's structures and spins and tries no other charge, and r²SCAN takes HSE06's band edges.", "The remaining notes are on the crystal's structure and ground state.", "Another structure of this formula, one from the Materials Project in space group P4mm, lies 10 meV per atom below the crystal."]}, "run_times": {"this_property": ["Our DFT code, r²SCAN DFPT permittivity and Born charges with their ground state (10 atoms, 4×4×4 k-mesh, further k-points of its own for the field's response): 16 s on 4 vCPUs (AMD EPYC).", "Our DFT code, RPA@r²SCAN dielectric matrix at one q-point with its ground state (10 atoms, 4 k-points, 1,214 empty bands, 150 eV screening cutoff): 10 s on 16 vCPUs (AMD EPYC).", "Our DFT code, DD-RSH-CAM single point (10 atoms, 50 k-points): 21 s on 16 vCPUs (AMD EPYC).", "Our DFT code, DD-RSH-CAM's screened stand-in single point with band energies (10 atoms, 50 k-points, bands at 3 k-points): 44 s on 16 vCPUs (AMD EPYC).", "Our DFT code, r²SCAN single point (10 atoms, 4×4×4 k-mesh): 6 s on 4 vCPUs (AMD EPYC).", "Our DFT code, HSE06 single point with band energies (10 atoms, 50 k-points, bands at 3 k-points): 34 s on 16 vCPUs (AMD EPYC).", "Our DFT code, r²SCAN single point with band energies (10 atoms, 5×5×5 k-mesh, bands at 4 k-points): 7 s on 4 vCPUs (AMD EPYC).", "Our DFT code, r²SCAN DFPT Γ-point phonons, permittivity and Born charges with their ground state (10 atoms, 4×4×4 k-mesh, further k-points of its own for the field's response): 17 s on 16 vCPUs (AMD EPYC).", "Our DFT code, r²SCAN DFPT Γ-point phonons with their ground state (10 atoms, 320 k-points): 36 s on 16 vCPUs (AMD EPYC).", "pydefect, finite-size charge corrections, 30 runs: 2 to 3 s each on 4 vCPUs (AMD EPYC), summing to 73 s.", "Its runs, timed or not, include those on the perfect crystal, and the semilocal search for the defect's structures."]}}